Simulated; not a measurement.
{"formula": "Sr2RuGaN", "space_group": "P4/mmm", "property": "Bader charges", "method": {"name": "r²SCAN, with Bader's analysis of the density", "program": "our DFT code", "known_error": "In our tests on over 100 crystals, our DFT code's and VASP's mean charges of an element differed by 0.01 e in the median, and by about 0.3 e at most, in perchlorates, where our DFT code's match a calculation with all the electrons."}, "notes": ["A Bader charge is not an oxidation state: in a salt it's usually smaller, and in an alloy it also counts how the atoms share the space.", "Our own script averages the atoms' charges, and gives any maximum of the density on a bond between two like atoms of a non-metal or metalloid to those atoms.", "Electrons between the atoms, as in an electride, count as an atom's unless the density has a maximum there."], "structure": {"cell": {"a": 5.371, "c": 3.805}, "sites": [["Sr", "2e", 0, 0.5, 0.5], ["Ru", "1a", 0, 0, 0], ["Ga", "1c", 0.5, 0.5, 0], ["N", "1b", 0, 0, 0.5]], "relaxed_in": "r²SCAN", "starting_structure": "a calculated one from the Alexandria database"}, "values": {"mean_charges_e": {"Sr": 1.33, "Ru": -0.28, "Ga": -0.98, "N": -1.39}, "mean_basin_volumes_Å3": {"Sr": 18.7, "Ru": 26.4, "Ga": 32.9, "N": 13.1}}, "ground_state": {"method": "r²SCAN", "program": "our DFT code", "energy_above_hull_meV_per_atom": 118, "magnetic_order": "none"}, "run_times": {"this_property": ["Our DFT code, r²SCAN single point with Bader charges (5 atoms, 784 k-points): 19 s on 4 vCPUs (Intel Xeon)."]}}